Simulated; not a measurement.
{"formula": "Ni3Al4", "space_group": "Ia-3d", "property": "core-level shift in X-ray photoemission", "of": {"line": "Al 2p", "reference": "aluminium, in space group 225"}, "method": {"name": "r²SCAN without spin–orbit coupling, with a core electron lifted to the Fermi level on one atom in a supercell of 56 atoms, and the valence electrons relaxed (ΔSCF). Our own script subtracts the reference crystal's result", "program": "VASP 6.6.1", "known_error": "In our tests on 43 lines of metals it missed the measured shifts by 0.3 eV on average, and Pd's and Pt's in intermetallics were about 0.6 too high."}, "notes": ["The sites of Al are numbered as the structure lists them, and a value without a site is the mean over its atoms.", "A positive shift is a higher binding energy than the reference's. The initial-state part is from the level's depth in the ground state, and the screening part is positive where the hole is screened less well than in the reference. Satellites, vibrations and surfaces are left out.", "The level's depth is from the crystal's own cell, and the screening part from two runs of the supercell with the same settings, with the hole and without. There the hole's atom is a species of its own, and the others may have softer PAW files.", "The reference was calculated at its measured structure."], "values": {"binding_energy_from_the_fermi_level_eV": 72.33, "binding_energy_shift_eV": -0.37, "initial_state_part_eV": -0.7, "screening_part_eV": 0.33, "binding_energy_from_the_fermi_level_by_site_eV": {"Al1": 72.38, "Al2": 72.31}, "binding_energy_shift_by_site_eV": {"Al1": -0.32, "Al2": -0.39}, "initial_state_part_by_site_eV": {"Al1": -0.64, "Al2": -0.72}, "screening_part_by_site_eV": {"Al1": 0.32, "Al2": 0.33}, "counted_from": "the Fermi level", "reference_counted_from": "the Fermi level"}, "structure": {"cell": {"a": 11.317}, "sites": [["Ni", "48g", 0.125, 0.3688, 0.8812], ["Al", "16a", 0, 0, 0], ["Al", "48f", 0.0083, 0, 0.25]], "relaxed_in": "r²SCAN", "starting_structure": "a calculated one from the Materials Project"}, "ground_state": {"method": "r²SCAN", "program": "our DFT code", "energy_above_hull_meV_per_atom": 0, "magnetic_order": "none"}, "run_times": {"this_property": ["VASP, r²SCAN ground state with its core levels, 2 runs: 12 s (1 atom, 23×23×23 k-mesh) and 16 min (56 atoms, 5×5×5 k-mesh) on 16 vCPUs (AMD EPYC).", "VASP, r²SCAN ΔSCF core-level binding energy from a ground state and a core-hole run, 3 runs: from 77 s (27 atoms, 4×4×4 k-mesh) to 13 min (56 atoms, 32 k-points) on 16 vCPUs, summing to 23 min.", "Together these used 10 vCPU-hours.", "Its runs, timed or not, include those on its reference."]}}